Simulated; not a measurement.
{"formula": "Rb2SiTe3O12", "space_group": "R-3m", "property": "spin–orbit splittings at the band edges", "method": {"name": "r²SCAN with spin–orbit coupling", "program": "dft", "known_error": "In our tests on 11 semiconductors with no atom heavier than tellurium, r²SCAN's split-off energies were typically 5% under the measured ones (in Carrier and Wei, arXiv:cond-mat/0403409), while its gaps are usually too narrow, and its spin splittings have had only one test against measurement (Sakano et al., arXiv:1205.3005)."}, "notes": ["The bands, and so the gap, were made self-consistent with spin–orbit coupling, with no atom moved.", "The crystal has an inversion, which with time reversal keeps every level twofold, so no band's spins are split.", "Coordinates of k are in the reciprocal axes of the conventional cell.", "The remaining notes are on the crystal's structure and ground state.", "The gap in r²SCAN is typically 20 to 30% too narrow, by our tests."], "values": {"r²SCAN_gap_without_the_coupling_eV": 1.71, "r²SCAN_gap_with_the_coupling_eV": 1.72, "valence_top_at": "near k = (0.25, 0, 1.42)", "conduction_bottom_at": "Γ", "valence_spin_splitting_meV": 0, "valence_spin_splitting_coefficient_α_eV_Å": 0, "conduction_spin_splitting_meV": 0, "conduction_spin_splitting_coefficient_α_eV_Å": 0}, "structure": {"cell": {"a": 7.108, "c": 16.503}, "sites": [["Rb", "6c", 0, 0, 0.3676], ["Si", "3a", 0, 0, 0], ["Te", "9d", 0.5, 0, 0.5], ["O", "18h", 0.1218, 0.8782, 0.9415], ["O", "18h", 0.1315, 0.8685, 0.1986]], "relaxed_in": "r²SCAN", "starting_structure": "a guess, made by putting other elements into another crystal's structure, and relaxing or resizing it with learned potentials"}, "ground_state": {"method": "r²SCAN", "program": "dft", "energy_above_hull_meV_per_atom": 0, "magnetic_order": "none"}, "notes_on_the_results": {"notes": ["Without the coupling, neither edge is a threefold level that lies clear of the other bands, so no split-off energy is given."]}, "run_times": {"this_property": ["r²SCAN+SOC single point with band energies (18 atoms, 50 k-points, with a search for the band edges over many further k-points): 18 s on 16 vCPUs (Intel Xeon)."]}}